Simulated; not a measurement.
{"formula": "Cu2ZnSiS4", "space_group": "Pc", "property": "spin–orbit splittings at the band edges", "method": {"name": "r²SCAN with spin–orbit coupling", "program": "dft", "known_error": "In our tests on 11 semiconductors with no atom heavier than tellurium, r²SCAN's split-off energies were typically 5% under the measured ones (in Carrier and Wei, arXiv:cond-mat/0403409), while its gaps are usually too narrow, and its spin splittings have had only one test against measurement (Sakano et al., arXiv:1205.3005)."}, "notes": ["The bands, and so the gap, were made self-consistent with spin–orbit coupling, with no atom moved.", "The remaining notes are on the crystal's structure and ground state.", "r²SCAN puts Cu's and Ag's filled d levels too high, so such a compound's gap is typically 0.6 to 1.1 eV too narrow, and can close."], "structure": {"cell": {"a": 6.111, "b": 6.368, "c": 9.575, "beta": 129.64}, "sites": [["Cu", "2a", 0, 0.154, 0], ["Cu", "2a", 0.2452, 0.3287, 0.7503], ["Zn", "2a", 0.7465, 0.3254, 0.2463], ["Si", "2a", 0.5031, 0.1733, 0.4987], ["S", "2a", 0.1562, 0.1751, 0.503], ["S", "2a", 0.376, 0.3298, 0.2584], ["S", "2a", 0.6206, 0.1424, 0.9944], ["S", "2a", 0.8623, 0.3262, 0.7395]], "relaxed_in": "r²SCAN", "starting_structure": "a calculated one from the Materials Project"}, "values": {"r²SCAN_gap_without_the_coupling_eV": 2.13, "r²SCAN_gap_with_the_coupling_eV": 2.12, "valence_top_at": "Γ", "conduction_bottom_at": "Γ", "valence_spin_splitting_meV": 0, "valence_spin_splitting_coefficient_α_eV_Å": 0.05, "conduction_spin_splitting_meV": 0, "conduction_spin_splitting_coefficient_α_eV_Å": "under 0.05"}, "measured": ["Measured on Cu2ZnSiS4 (orthorhombic, wurtzite-derived, Pmn21): band gap 3.04 eV.", "Measured on Cu2ZnSiS4 (α): band gap 3.0 eV (approximate value)."], "ground_state": {"method": "r²SCAN", "program": "dft", "energy_above_hull_meV_per_atom": 0, "magnetic_order": "none"}, "notes_on_the_results": {"notes": ["Without the coupling, neither edge is a threefold level that lies clear of the other bands, so no split-off energy is given.", "Spins at the valence edge: the band's two branches lie within 1 meV of each other. Near Γ they part by 2αk, with a linear coefficient α of 0.05 eV Å roughly across [1 0 0] and next to nothing along it. The spins mix Rashba's pattern with Dresselhaus's. Their component along any one axis makes up at most 89% of their squared length, with each direction of k weighted by its splitting squared. But the spin–orbit field that splits the branches keeps less to one axis than the spins do, since they follow it more fully along some axes than along others. The field's share, which is the largest α² over the sum of α² along α's three principal axes, is 82%, and counts as the overall share.", "Spins at the conduction edge: the band's two branches lie within 1 meV of each other. Near Γ they have no splitting that is linear in k, or one with a coefficient under 0.05 eV Å."]}, "run_times": {"this_property": ["r²SCAN+SOC single point with band energies (16 atoms, 36 k-points, with a search for the band edges): 11 min on 16 vCPUs (AMD EPYC)."]}}